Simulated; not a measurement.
{"formula": "Mo2Cr3C2", "space_group": "C2/m", "property": "surface energy and work function", "of": {"face": "(0 0 1)", "terminations": ["Cr, with Mo at 1.27 Å beneath it as cut", "Mo, with C at 0.17 Å beneath it as cut"]}, "method": {"name": "r²SCAN on a slab", "program": "dft", "known_error": "In our r²SCAN tests on four faces of Fe and Ni, work functions were 0.25 to 1.0 eV too low, and Fe's mean surface energy matched measurement; other magnets' are untested."}, "notes": ["The slab was started in the crystal's magnetic order, and no other was tried at the face.", "The surface stress is rough: in our test on one face of a metal, it went from 0.8 to 1.9 N/m with the mesh and the thickness.", "The moments are sizes, for each element's outermost atoms, however deep those lie. Each is within a sphere whose radius is about 0.4 of its atom's shortest bond, so a change in that bond at the face changes the value by that alone.", "The cut breaks 24.8 Mo–Cr (2.60 to 2.74 Å), 16.6 Cr–C (2.10 Å), 16.6 Mo–Mo (2.93 Å) and 8.3 Cr–Cr (2.68 Å) bonds per nm², for the two new faces together.", "The slab's two sides differ, so its energy and stress are their means, and any pair of numbers is in the order of the terminations.", "The slab is bare and stoichiometric. A learned potential (PET-OMat) chose its cut and starting positions, from which r²SCAN relaxed it, with its middle held. A reconstruction may have been missed, and no other thickness was tried.", "The remaining notes are on the crystal's structure and ground state.", "r²SCAN puts the magnetic metals Cr, Fe and Co too low in energy beside many of their compounds, so one that has been made can seem unstable, most of all where that element is among its competing phases."], "caution": "The crystal's structure or ground state is in some doubt; see the notes after the results.", "structure": {"cell": {"a": 8.468, "b": 2.852, "c": 6.698, "beta": 114.85}, "sites": [["Mo", "4i", 0.3375, 0, 0.2093], ["Cr", "2a", 0, 0, 0], ["Cr", "4i", 0.125, 0, 0.4391], ["C", "4i", 0.3591, 0, 0.7624]], "relaxed_in": "r²SCAN", "starting_structure": "a calculated one from the Alexandria database", "slab": {"atoms": 14, "thickness_A": 12.2, "surface_cell": {"a": 2.85, "b": 4.47, "gamma": 108.6}}}, "values": {"mean_surface_energy_J_per_m2": 2.83, "work_function_eV": [4.28, 3.63], "mean_tensile_surface_stress_averaged_over_directions_N_per_m": 1.2, "outer_atoms_move_out_from_slab_middle_A": [{"Cr": 0.07}, {"Mo": -0.11}], "moment_within_spheres_of_topmost_atoms_μB": [{"Cr": 2.91}, {"Cr": 0.11}], "their_moment_within_spheres_in_the_crystal_μB": [{"Cr": 0.72}, {"Cr": 0.06}]}, "ground_state": {"method": "r²SCAN", "program": "dft", "energy_above_hull_meV_per_atom": 139, "magnetic_order": "ferromagnetic", "kind_of_order_is_decided_in_this_method": false}, "notes_on_the_results": {"notes": ["Another cut of this face gives 2.85 J/m².", "The remaining notes are on the crystal's structure and ground state.", "The magnetic order is undecided, since the lowest states are too close to rank with confidence. DFT often gives a metal weak moments that the real one lacks, so this one's may not be real."]}, "run_times": {"this_property": ["The learned potential PET-OMat, first guess at the structure, which DFT may not use (7 atoms): 9 s on 4 vCPUs (Intel Xeon).", "The learned potential PET-OMat, screening and relaxations of candidate slabs, 4 runs (at most 96 atoms): from 21 s (1 face) to 3.0 min (13 faces) on 16 vCPUs, summing to 4.6 min.", "r²SCAN relaxation in a fixed cell, 4 runs (spin-polarised, cell with vacuum): from 1.7 min (14 atoms, 169 k-points, 6 steps) to 4.7 min (56 atoms, 30 k-points, 9 steps) on 16 vCPUs (Intel Xeon), summing to 14 min.", "r²SCAN single point, 8 runs (spin-polarised): from 64 s (7 atoms, 2,907 k-points) to 4.5 min (56 atoms, 63 k-points, cell with vacuum) on 16 vCPUs (Intel Xeon), summing to 17 min.", "Together these used 9.5 vCPU-hours.", "These runs were for 4 cuts of its faces together."]}}